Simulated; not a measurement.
{"formula": "CdZr4(PO4)6", "space_group": "R-3", "property": "orbital make-up of the electronic states", "method": {"name": "r²SCAN, with Löwdin's projections of the states", "program": "our DFT code", "known_error": "In our tests on 61 crystals, our DFT code and VASP agreed within 0.05 eV on a centre and 1 point on a share nine times in ten, but another choice of orbitals often changes a share by 10 to 60% of itself, and typically moves a centre by 0.1 eV, or by 0.3 for an early metal's d and 0.7 for a metal's p."}, "notes": ["Our DFT code projects the states on free atoms' orbitals, made orthogonal by Löwdin's method, and our own script averages over energy, so counts and shares are approximate.", "A shell's centre is the mean energy of the middle 80% of its filled states, over all its element's atoms, and its marks are the means around their 10% and 90% points. Its count includes its share of the bonds, so a formally empty shell has one too.", "What a shell has below the lowest energy that is counted, as in the 2s bands of N, O and F, is left out, so its count can be short.", "In our tests against measurement (in arXiv:1505.05245 and arXiv:2007.11150), r²SCAN put the d states of Zn and Cd 1.6 to 3.2 eV too high.", "Energies are from the valence-band top, and states are counted down to −12 eV, or −17 for Cd 4d. A shell may have gaps between its marks, so its centre is a mean and needn't be a level. Weight in a distant band can pull a mark far out, and the centre too.", "The shares of the highest filled and the lowest empty state are means over any states that are degenerate with them. Those within 0.3 eV can differ, since a flatter band nearby can outweigh that state.", "The remaining notes are on the crystal's structure and ground state.", "The gap in r²SCAN is typically 20 to 30% too narrow, by our tests."], "caution": "Some of these results are doubtful; see the notes after them.", "values": {"filled_shells": {"Cd 4d": {"electrons_per_atom": 10.0, "centre_eV": -6.67, "lower_mark_eV": -7.3, "upper_mark_eV": -5.2}, "Zr 4d": {"electrons_per_atom": 1.7, "centre_eV": -3.93, "lower_mark_eV": -7.3, "upper_mark_eV": -1.2}, "P 3p": {"electrons_per_atom": 1.0, "centre_eV": -5.02, "lower_mark_eV": -6.2, "upper_mark_eV": -2.4}, "O 2p": {"electrons_per_atom": 5.0, "centre_eV": -2.73, "lower_mark_eV": -6.3, "upper_mark_eV": -0.5}}, "shares_within_0.3_eV_of_the_valence_band_top_percent": {"O 2p": 98, "Zr 4d": 1, "the rest": 1}, "shares_within_0.3_eV_of_the_conduction_band_bottom_percent": {"Zr 4d": 30, "O 2p": 8, "P 3p": 2, "the rest": 60}, "shares_of_the_highest_filled_state_percent": {"O 2p": 99, "the rest": 1}, "shares_of_the_lowest_empty_state_percent": {"Zr 4d": 35, "O 2p": 7, "P 3p": 3, "the rest": 55}}, "structure": {"cell": {"a": 8.901, "c": 22.205}, "sites": [["Cd", "3a", 0, 0, 0], ["Zr", "6c", 0, 0, 0.1479], ["Zr", "6c", 0, 0, 0.3643], ["P", "18f", 0.0113, 0.2936, 0.7463], ["O", "18f", 0.0123, 0.1974, 0.8037], ["O", "18f", 0.0259, 0.202, 0.6909], ["O", "18f", 0.028, 0.208, 0.4133], ["O", "18f", 0.0245, 0.8379, 0.9196]], "relaxed_in": "r²SCAN", "starting_structure": "a calculated one from the Materials Project"}, "ground_state": {"method": "r²SCAN", "program": "our DFT code", "energy_above_hull_meV_per_atom": 0, "magnetic_order": "none"}, "notes_on_the_results": {"notes": ["The rest of the states lies in shells that aren't named, such as most elements' outer s, or in no orbital, as between the atoms. At the conduction-band bottom it is so large that the named shells are a poor description. Most metals' empty p shells aren't projected on, so their neighbours' counts and shares take in part of that weight."]}, "run_times": {"this_property": ["Our DFT code, r²SCAN single point with density of states (35 atoms, 4×4×4 k-mesh, 8×8×8 k-mesh for the density of states): 54 s on 16 vCPUs (AMD EPYC)."]}}